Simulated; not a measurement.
{"title": "Selective deposition: H₂ [hydrogen] on what Mo(cht)(CO)₃ [tricarbonyl(cycloheptatriene)molybdenum] leaves on wurtzite CoO(0001) with 5.7 bridging OH per nm² (a model of cobalt's native oxide)", "notation": "A star marks what is bound to the surface. cht is cycloheptatriene and CO is carbonyl. Where an atom is called the face's, it may be the fragment's.", "series": [{"series": "Selective deposition: H₂ [hydrogen] on what Mo(cht)(CO)₃ [tricarbonyl(cycloheptatriene)molybdenum] leaves on each surface", "what_changes": "the surface"}, {"series": "Selective deposition: H₂ [hydrogen] on what each precursor leaves on wurtzite CoO(0001) with 5.7 bridging OH per nm² (a model of cobalt's native oxide)", "what_changes": "the precursor"}, {"series": "Selective deposition: each co-reactant on what Mo(cht)(CO)₃ [tricarbonyl(cycloheptatriene)molybdenum] leaves on wurtzite CoO(0001) with 5.7 bridging OH per nm² (a model of cobalt's native oxide)", "what_changes": "the co-reactant"}], "method": {"slab": "The slab was cut from the bulk crystal, with 3 bilayers, an OH across each pair of top Co, and H on half of its back's O, so that every Co is Co(II) with four bonds. The whole slab was relaxed, and its lowest bilayer then held. An anneal with a learned potential moved half of the OH to other pairs, which r²SCAN+rVV10 found lower. Its moments are opposed, in the lowest collinear order that a search found, and its lattice is kept hexagonal. It carries the product of the fastest first reaction that was found, Mo(cht)(CO)₃ → C₁₀H₇MoO₃* + H*, by C–H scission, and then H₂O leaves to the gas, taking the face's OH with it. For this record DFT relaxed all but the 40 held atoms of the slab's 139 (Co₄₈MoC₁₀H₂₂O₅₈), in a periodic cell of 12.74 by 12.74 Å at 120° (1.40 nm²) that is 27.5 Å high.", "dft": "Plane-wave PAW DFT in our DFT code, with a cutoff of 540 eV (around which the plane waves fade out), the Γ point alone, Gaussian smearing of 0.01 eV and a dipole correction. Each gas is one molecule in a box, at the same cutoff. Structures were converged on r²SCAN+rVV10's own forces, to 0.03 eV/Å unless a doubt says otherwise, by our optimiser, in which a learned potential only chooses the next point. Each energy is then a single point with a search for lower electronic states, magnetic ones included. That search keeps the slab's magnetic order. The values in HSE06-D3(BJ), optB88-vdW and rev-vdW-DF2 are such single points on r²SCAN+rVV10's structures, and not those methods' own minima or saddles. ωB97M-V was run only where r²SCAN+rVV10 gives the slab a gap of over 1.2 eV in all the states concerned.", "search_for_poses": "The bound state is the lowest unreacted one that the searches for reactions met, so only places near the reacting sites were tried.", "search_for_reactions": "The sorts of reaction were chosen by rule, from the molecule's groups and the face's sites. Each was searched with the potential PET-MAD (PET-MAD-S 1.6, learned from r²SCAN without spin), with D3(BJ) added, from many docked starts at a few sites of each kind, by climbing from half-made bonds and by driving them. A second search with a learned potential proposed further paths. DFT followed the likeliest paths of the likeliest sorts, going by their tops and by how firmly their products are held. A product is its own path's, and a lower one may lie at another site. A saddle has a negative curvature in DFT, and was followed down on both sides. No barrier was searched for between the gas, the bound state and a path's own start. A lower path, or another reaction altogether, may exist.", "warnings": "The optimiser's points go through the program's interface for dynamics, which can warn of a trajectory's energy whenever the search jumps to an unrelated structure. A real change of electronic state at a given structure shows against its single point, and is then listed as a doubt.", "states": "All of these are r²SCAN+rVV10's, unless a key names another method. An atom's number is its place in the cell, and a bonded neighbour is any atom within about 1.3 times the sum of the covalent radii, which at a saddle can be a mere contact. Energies count from the surface before the step, with any arriving gas far away. An imaginary wavenumber is from DFT's curvature along a direction that the optimiser's model gave, so its size is a lower limit. Atoms' moments are Hirshfeld's. A slab's gap and edges are those of the whole thin slab at its k-points, surface states and underside included, so they aren't the material's own. Where a molecule has no bound empty level, its LUMO is a state of its box. The dipole is the whole cell's, and is positive where its positive end is on top. Lists of vibrations hold the other atoms still, and so can give a smaller imaginary one. Positions are those of the molecule and the atoms that hold it, with the vacuum along +z."}, "known_errors": ["This method's transition states missed our check against measurements: r²SCAN+rVV10 put 18 of 19, mostly of small molecules on silicon and metals, lower against the gas than experiments do, and was off by 0.38 eV on average (76% of their mean size, or 3.7 decades in a rate at 250 °C), and rev-vdW-DF2 by 0.30 eV (59%). A second check judged r²SCAN+rVV10's mean errors by pass marks that we fixed beforehand. Its measurements are mostly of small molecules, and its desorptions mostly of weakly bound ones, near 200 K. The 55 free-energy barriers to desorption from metals were 22% off, mostly too high, which passes, but is no better than guessing one value for all (rev-vdW-DF2 was 30% off, mostly too low, and misses). Without Au and Ag r²SCAN+rVV10's error is 32%, which would miss. The 31 on bare oxides and graphite were 18% off, which passes (rev-vdW-DF2 was 29% off, and misses). The 20 prefactors of desorption were 1.5 decades off, mostly too high, which only just passes, but is no better than guessing one value for all. The 16 free-energy barriers to a first reaction on metals were 26% off, mostly too low, which misses (rev-vdW-DF2 was 26% off, mostly too low, and misses). The 14 free-energy barriers to a layer's decomposition on metals were 51% off, mostly too high, which misses, and is no better than guessing one value for all (rev-vdW-DF2 was 50% off, and misses). The worst was four times too high, in a perfect layer that left its fragments no free site, and 3 more layers gave no value. The 10 chances that a precursor reacts at a collision were 4.2 decades off, too high in 8, which misses, and is no better than guessing one value for all (rev-vdW-DF2 was 4.0 decades off, too high in 8, and misses). About half of those references are our estimates from the dose that saturates a face, whereas the calculation is for its best site. The 12 chances that H₂ or CH₄ reacts at a collision with a metal were 1.6 decades off, too high in 12, which passes (rev-vdW-DF2 was 1.0 decades off, too high in 10, and passes). The 43 full layers' densities were 27% off, which misses. On metals the outcome was right for 42 of 43 molecules that react on heating, and 18 of 27 that leave whole, which misses. Another 5 of its slowest cases hadn't ended. No rate was checked for a precursor of Mo, Ru or Hf, on a native oxide, or for any precursor on a layer.", "In r²SCAN+rVV10, 39 bound states moved by 0.02 eV on average (1% of the binding), and by 0.2 eV at most. The tops of 34 fastest reactions moved by 0.11 eV (11% of the barrier): four were lower by 0.1 to 0.5 eV, and three were higher, the worst by 0.8 and 1.2 eV. Once a slower reaction's top fell by 0.5 eV, which made it the fastest. Both searches share their potentials and their rules for sites, so they can miss the same path.", "Four cases with cobalt's spin, three of them on its oxide, were repeated in VASP as r²SCAN+rVV10 single points. Of their 14 energies, 12 agree within 0.03 eV (by 1% of their mean size, on average). The other two are 0.4 and 1.1 eV higher in VASP (32% and 24%), which kept another spin in the first, and probably another electronic state in the second. Two repeats on the metal didn't finish.", "Outside the rates, energies are electronic ones, extrapolated to no smearing, with no zero-point, thermal or entropy terms and no spin–orbit coupling. They hold for this slab and coverage, and the slab's size wasn't varied for this case.", "The face is one ideal slab, without steps, defects or impurities other than any that its description names, and it carries one such molecule in each cell.", "These are calculated steps on ideal slabs, and no forecast of whether or where a film grows, even where the methods agree. A rule that we built on such steps called 22 of 50 published cases of selective deposition rightly (44%), where always saying “no selectivity” gets 25.", "On the cobalt oxide, rev-vdW-DF2 and optB88-vdW nearly close the slab's gap (to 0.1 and 0.2 eV, against 0.9 in r²SCAN+rVV10 and 2.6 in HSE06-D3(BJ)), so their values there deserve less trust. For two layers' loss by heat they put the products 0.4 to 1.1 eV (18 to 36%) below r²SCAN+rVV10's, where HSE06-D3(BJ) put them 0.3 eV above."], "doubts": ["A real native oxide is disordered, has the metal beneath it, and is closer to Co(OH)₂ and rock-salt CoO, whose Co has six bonds. Wurtzite stands in for those because a rock-salt slab had several orbital states within about 0.1 eV, between which repeated runs differed. No Hubbard U is applied to Co.", "The fragment is taken as given. By r²SCAN+rVV10 at 250 °C and 10 Pa it forms at 10^-3.1 s⁻¹ for each site. That first reaction has doubts of its own."], "binding": {"value": {"quantity": "adsorption energy, which is negative where it binds. With its sign turned it's the barrier to desorption, if none lies in the way of adsorption", "eV": {"r²SCAN+rVV10": -0.03, "HSE06-D3(BJ)": -0.05, "optB88-vdW": -0.04, "rev-vdW-DF2": -0.03}, "agreement": "The slab's 4 methods with dispersion agree on the sign, and span 0.02 eV."}, "held_by": "no bond or hydrogen bond, going by distances", "shortest_distances_Å": {"its H to the face's O": 2.92}, "states": {"the surface alone": {"bonded_neighbours_Å": {"C136": "O137 1.15, Mo119 1.97", "O137": "C136 1.15"}, "bader_charges_e": {"C136": 0.85, "O137": -1.2}, "moments_muB": {"cell": 0.0, "Co85": -2.56, "Co95": 2.56, "Co88": 2.56, "Co86": 2.56}, "gap_eV": {"r²SCAN+rVV10": 0.94, "HSE06-D3(BJ)": 2.57}, "band_edges_from_the_vacuum_eV": {"r²SCAN+rVV10": {"highest_filled": -4.34, "lowest_empty": -3.4}, "HSE06-D3(BJ)": {"highest_filled": -5.37, "lowest_empty": -2.8}}, "dipole_e_Å": -0.83}, "the free molecule": {"bonded_neighbours_Å": {"H140": "H141 0.74", "H141": "H140 0.74"}, "bader_charges_e": {"H140": 0.0, "H141": 0.0}, "homo_lumo_gap_eV": {"r²SCAN+rVV10": 10.91, "HSE06-D3(BJ)": 11.49}}, "the bound molecule": {"bonded_neighbours_Å": {"C136": "O137 1.15, Mo119 1.97", "O137": "C136 1.15", "H140": "H141 0.74", "H141": "H140 0.74"}, "bader_charges_e": {"C136": 0.84, "O137": -1.2, "H140": -0.01, "H141": 0.01, "sum over the atoms from the gas": 0.0}, "moments_muB": {"cell": 0.0, "Co86": 2.56, "Co88": 2.56, "Co87": -2.56, "Co95": 2.56}, "gap_eV": {"r²SCAN+rVV10": 0.94, "HSE06-D3(BJ)": 2.57}, "dipole_e_Å": -0.83}}, "vibrations": {"method": "r²SCAN+rVV10, harmonic, with imaginary wavenumbers written as negative", "moving_atoms": "H2", "zero_point_energy_less_the_reactants_eV": 0.04, "wavenumbers_per_cm": [4407, 199, 172, 138, 94, 53]}, "positions_Å": "Mo119 8.39 2.32 16.87; C136 7.34 1.57 18.36; O137 6.72 1.15 19.24; H140 9.37 2.26 21.46; H141 8.75 2.19 21.05"}, "reactions": [{"sort": "displacement of the fragment's CO", "equation": "Mo(CO)₃(C₇H₇)* + H₂ → Mo(CO)₂(C₇H₇)(H₂)* + CO", "reacting_bonds": {"where_the_path's_search_began": "at the grafted Mo", "bonds_to_form": ["Mo119–H141"], "bonds_to_break": ["Mo119–C134"], "pairs_that_the_search_drew_together": ["Mo119–H140"], "bonds_free_to_break_or_stay": ["H140–H141"]}, "outcome": "One saddle was found on the path.", "doubts": ["Some of these results are doubtful; see the notes after them."], "values": [{"quantity": "barrier, from the bound molecule to the highest saddle", "eV": {"r²SCAN+rVV10": 1.69, "HSE06-D3(BJ)": 1.72, "optB88-vdW": 1.84, "rev-vdW-DF2": 1.9}, "agreement": "The slab's 4 methods with dispersion span 0.21 eV, or 12% of r²SCAN+rVV10's value."}, {"quantity": "energy of the highest saddle, from the reactants apart", "eV": {"r²SCAN+rVV10": 1.66, "HSE06-D3(BJ)": 1.67, "optB88-vdW": 1.8, "rev-vdW-DF2": 1.87}, "agreement": "The slab's 4 methods with dispersion agree on the sign, and span 0.21 eV, or 13% of r²SCAN+rVV10's value."}, {"quantity": "reaction energy with all the products on the surface, from the reactants apart", "eV": {"r²SCAN+rVV10": 1.27, "HSE06-D3(BJ)": 1.21, "optB88-vdW": 1.4, "rev-vdW-DF2": 1.48}, "agreement": "The slab's 4 methods with dispersion agree on the sign, and span 0.27 eV, or 21% of r²SCAN+rVV10's value."}, {"quantity": "reaction energy with the by-product in the gas, from the reactants apart", "eV": {"r²SCAN+rVV10": 1.51, "HSE06-D3(BJ)": 1.44, "optB88-vdW": 1.64, "rev-vdW-DF2": 1.64}, "agreement": "The slab's 4 methods with dispersion agree on the sign, and span 0.20 eV, or 13% of r²SCAN+rVV10's value."}, {"quantity": "desorption energy of the by-product, which includes the surface's relaxation afterwards, with no barrier searched for", "eV": {"r²SCAN+rVV10": 0.24, "HSE06-D3(BJ)": 0.23, "optB88-vdW": 0.24, "rev-vdW-DF2": 0.16}, "agreement": "The slab's 4 methods with dispersion agree on the sign, and span 0.08 eV, or 33% of r²SCAN+rVV10's value."}], "states": [{"state": "the path's start", "is": "a minimum", "energy_eV": 0.89, "lengths_Å": {"Mo119–H141": 1.82, "Mo119–C134": 2.03, "Mo119–H140": 1.81, "H140–H141": 0.88}, "other_bonds_since_the_reactants": "Mo119–C123 and Mo119–C124 parted"}, {"state": "the saddle", "is": "a saddle", "energy_eV": 1.66, "lengths_Å": {"Mo119–H141": 1.81, "Mo119–C134": 2.74, "Mo119–H140": 1.81, "H140–H141": 0.87}, "angles_deg": {"C134–Mo119–H141": 87, "H140–H141–Mo119": 76}, "imaginary_wavenumber_per_cm": 136, "bonded_neighbours_Å": {"Mo119": "H140 1.81, H141 1.81, C136 1.88, C138 1.88, C122 2.39, C125 2.52, C121 2.62, C126 2.67", "C134": "O135 1.13", "H140": "H141 0.87, Mo119 1.81", "H141": "H140 0.87, Mo119 1.81"}, "bader_charges_e": {"Mo119": 1.28, "C134": 1.09, "H140": -0.04, "H141": -0.07}, "moments_muB": {"cell": 0.0, "Co85": -2.58, "Co87": -2.56, "Co86": 2.56, "Co88": 2.56}, "gap_eV": {"r²SCAN+rVV10": 0.96, "HSE06-D3(BJ)": 2.5}, "dipole_e_Å": -0.21}, {"state": "the path's end", "is": "a minimum", "energy_eV": 1.27, "lengths_Å": {"Mo119–H141": 1.81, "Mo119–C134": 5.1, "Mo119–H140": 1.79, "H140–H141": 0.89}, "bonded_neighbours_Å": {"Mo119": "H140 1.79, H141 1.81, 8 C at 1.91 to 2.61", "C134": "O135 1.13", "H140": "H141 0.89, Mo119 1.79", "H141": "H140 0.89, Mo119 1.81"}, "bader_charges_e": {"Mo119": 1.25, "C134": 1.21, "H140": -0.07, "H141": -0.07}, "moments_muB": {"cell": 0.0, "Co85": -2.58, "Co88": 2.56, "Co86": 2.56, "Co87": -2.56}, "gap_eV": {"r²SCAN+rVV10": 0.95, "HSE06-D3(BJ)": 2.33}, "dipole_e_Å": -0.25}, {"state": "the surface after the step", "is": "a minimum", "lengths_Å": {"Mo119–H141": 1.81, "Mo119–H140": 1.79, "H140–H141": 0.89}, "bonded_neighbours_Å": {"Mo119": "H140 1.79, H141 1.81, 8 C at 1.91 to 2.61", "H140": "H141 0.89, Mo119 1.79", "H141": "H140 0.89, Mo119 1.81"}, "bader_charges_e": {"Mo119": 1.24, "H140": -0.07, "H141": -0.07}, "moments_muB": {"cell": 0.0, "Co85": -2.58, "Co87": -2.56, "Co88": 2.56, "Co86": 2.56}, "gap_eV": {"r²SCAN+rVV10": 0.94, "HSE06-D3(BJ)": 2.34}, "band_edges_from_the_vacuum_eV": {"r²SCAN+rVV10": {"highest_filled": -3.57, "lowest_empty": -2.63}, "HSE06-D3(BJ)": {"highest_filled": -4.57, "lowest_empty": -2.22}}, "dipole_e_Å": -0.23}, {"state": "the leaving gas", "is": "a molecule of CO", "bonded_neighbours_Å": {"C134": "O135 1.13"}, "bader_charges_e": {"C134": 1.21}, "homo_lumo_gap_eV": {"r²SCAN+rVV10": 7.82, "HSE06-D3(BJ)": 9.19}}], "vibrations_at_its_top": {"method": "r²SCAN+rVV10, harmonic, with imaginary wavenumbers written as negative", "moving_atoms": "CH2MoO", "zero_point_energy_less_the_reactants_eV": 0.08, "wavenumbers_per_cm": [2643, 2091, 1756, 1066, 604, 549, 340, 321, 274, 238, 182, 140, 73, 52, -90]}, "positions_Å": {"the saddle": "Mo119 7.73 1.97 16.52; C134 6.41 4.21 17.37; O135 5.34 4.59 17.33; H140 6.37 1.75 17.69; H141 6.92 1.11 17.89", "the surface after the step": "Mo119 7.74 1.66 16.54; H140 6.48 1.63 17.81; H141 6.85 0.83 17.87"}, "notes_on_the_results": {"doubts": ["The path's start lies 0.93 eV above the adsorbed complex. No path up to it was converged, so a higher saddle may lie there."]}}], "rates": {"about": "Rates are by transition-state theory, from each named method's energies on r²SCAN+rVV10's structures, with a value for each temperature. The spread is the range of the methods' logarithms. rev-vdW-DF2 and optB88-vdW are close kin, so their agreement shows little. Gases are ideal, with their translation, rigid rotation, symmetry number and spin. Calculated vibrations are r²SCAN+rVV10's harmonic ones, of the whole molecule and of the surface's light atoms that it engages. A small imaginary one counts as real, and any under 50 cm⁻¹ is raised to that. Every site is taken to cover 0.2 nm², to match the calculated one, to ignore its neighbours and to trap each molecule that strikes it while it's empty. Desorption follows from that by detailed balance. “At once” marks a constant over kT/h, about 10¹³ s⁻¹, where this theory fails and no spread is given. A reaction's rate is how fast an unreacted site is converted for good, if that were its only reaction. A product can fall back until its by-product leaves, or until a further step uses it up, which is assumed to take a second. Only the time that a site spends unreacted is counted, so a rate can exceed that step's. The rate includes the wait for a molecule, so it can't exceed the collisions, and methods that all reach that limit may still differ on the barrier. Tunnelling, other conformers and a weakly bound molecule's free gliding are left out, so the spread isn't the whole error. These are single steps on an ideal face, and not rates of growth.", "celsius": [150, 250, 350, 450], "log10_collisions_with_a_site_per_second": [5.3, 5.2, 5.2, 5.1], "the_whole_molecule": {"vibrations": "calculated", "entropy_of_adsorption_J_per_mol_K_at_250_C_and_1_bar": -58, "desorption": {"log10_prefactor_per_second_at_250_C": 12.0, "log10_rate_constant_per_second": {"r²SCAN+rVV10": [12.7, 12.6, 12.5, 12.4], "rev-vdW-DF2": [12.7, 12.6, 12.5, 12.4], "optB88-vdW": [12.7, 12.6, 12.5, 12.4], "HSE06-D3(BJ)": [12.5, 12.5, 12.4, 12.3], "spread": [0.2, 0.1, 0.1, 0.1]}}, "log10_share_of_sites_taken_if_it_did_not_react": {"r²SCAN+rVV10": [-7.5, -7.4, -7.3, -7.3], "rev-vdW-DF2": [-7.5, -7.4, -7.3, -7.3], "optB88-vdW": [-7.4, -7.4, -7.3, -7.2], "HSE06-D3(BJ)": [-7.3, -7.3, -7.2, -7.2], "spread": [0.2, 0.1, 0.1, 0.1]}}, "reactions": [{"equation": "Mo(CO)₃(C₇H₇)* + H₂ → Mo(CO)₂(C₇H₇)(H₂)* + CO", "vibrations": "calculated", "over_its_transition_state_from_the_bound_molecule": {"log10_prefactor_per_second_at_250_C": 10.9, "arrhenius_activation_energy_eV_at_250_C": {"r²SCAN+rVV10": 1.68, "rev-vdW-DF2": 1.89, "optB88-vdW": 1.83, "HSE06-D3(BJ)": 1.71}, "log10_rate_constant_per_second": {"r²SCAN+rVV10": [-9.1, -5.3, -2.7, -0.8], "rev-vdW-DF2": [-11.6, -7.3, -4.4, -2.3], "optB88-vdW": [-10.9, -6.7, -3.9, -1.8], "HSE06-D3(BJ)": [-9.4, -5.5, -2.9, -1.0], "spread": [2.5, 2.0, 1.7, 1.5]}}, "log10_reverse_rate_constant_per_second": {"r²SCAN+rVV10": [7.0, 7.9, 8.5, 8.9], "rev-vdW-DF2": [6.9, 7.8, 8.4, 8.9], "optB88-vdW": [6.8, 7.7, 8.4, 8.8], "HSE06-D3(BJ)": [6.1, 7.2, 7.9, 8.4], "spread": [0.9, 0.7, 0.6, 0.5]}, "desorption_of_its_by_product": {"log10_prefactor_per_second_at_250_C": 13.8, "arrhenius_activation_energy_eV_at_250_C": {"r²SCAN+rVV10": 0.15, "optB88-vdW": 0.15, "HSE06-D3(BJ)": 0.14}, "log10_rate_constant_per_second": {"r²SCAN+rVV10": [12.0, 12.3, 12.5, 12.7], "rev-vdW-DF2": [12.9, "at once", "at once", "at once"], "optB88-vdW": [11.9, 12.3, 12.5, 12.7], "HSE06-D3(BJ)": [12.1, 12.4, 12.6, 12.8], "spread": [1.0, null, null, null]}}, "log10_chance_that_a_colliding_molecule_reacts_before_it_leaves": {"r²SCAN+rVV10": [-21.8, -17.9, -15.2, -13.2], "rev-vdW-DF2": [-24.4, -19.9, -16.9, -14.7], "optB88-vdW": [-23.5, -19.3, -16.3, -14.2], "HSE06-D3(BJ)": [-22.0, -18.0, -15.3, -13.3], "spread": [2.6, 2.0, 1.7, 1.5]}, "log10_rate_per_site_per_second": {"r²SCAN+rVV10": [-16.6, -12.7, -8.1], "rev-vdW-DF2": [-19.1, -14.7, -11.7, -9.6], "optB88-vdW": [-18.3, -14.1, -11.2, -9.1], "HSE06-D3(BJ)": [-16.7, -12.8, -10.1, -8.2]}}]}, "run_times": ["r²SCAN+rVV10 relaxation in our DFT code, with the learned potential PET-MAD, given Zn for Co, choosing the steps, 8 runs (139 to 141 atoms): 340 to 1,895 s each on 16 vCPUs (AMD EPYC, Intel Xeon).", "r²SCAN+rVV10 single point in our DFT code, with a search for lower electronic states, 14 runs (139 to 141 atoms): 300 to 989 s each on 16 vCPUs (AMD EPYC, Intel Xeon).", "r²SCAN+rVV10 relaxation of a molecule in our DFT code, with the learned potential PET-MAD choosing the steps, 3 runs (2 atoms): 10 to 17 s each on 8 vCPUs (AMD EPYC, Intel Xeon).", "r²SCAN+rVV10 single point of a molecule in our DFT code, with a search for lower electronic states, 3 runs (2 atoms): 12 to 18 s each on 8 vCPUs (AMD EPYC).", "search for the step's paths with the learned potential PET-MAD and D3(BJ) (141 atoms): 4,014 s on 16 vCPUs (Intel Xeon).", "first guesses at the step's saddles with the learned potential PET-MAD and D3(BJ) (141 atoms): 657 s on 16 vCPUs (AMD EPYC).", "searches for saddles and their ends with a learned potential, and not DFT, 3 runs (141 atoms): 20 to 434 s each on one shared H100.", "turning groups about their bonds, with no energies: 3 s on 4 vCPUs (AMD EPYC).", "checks of the proposed structures with the learned potential PET-MAD and D3(BJ) (141 atoms): 1,963 s on 8 vCPUs (AMD EPYC).", "r²SCAN+rVV10 search for saddles and their ends in our DFT code, with the learned potential PET-MAD, given Zn for Co, choosing the steps, 9 runs (141 atoms): 2,436 to 24,041 s each on 16 vCPUs (AMD EPYC, Intel Xeon).", "anneals by molecular dynamics, and relaxations with a learned potential, and not DFT, 2 runs (139 atoms): 16 to 48 s each on one shared H100.", "rev-vdW-DF2 single point of a molecule in our DFT code, with a search for lower electronic states, 3 runs (2 atoms): 10 to 16 s each on 8 vCPUs (AMD EPYC).", "optB88-vdW single point of a molecule in our DFT code, with a search for lower electronic states, 3 runs (2 atoms): 10 to 16 s each on 8 vCPUs (AMD EPYC).", "HSE06-D3(BJ) single point of a molecule in our DFT code, with a search for lower electronic states, 3 runs (2 atoms): 9 to 17 s each on 8 vCPUs (AMD EPYC).", "rev-vdW-DF2 single point in our DFT code, with a search for lower electronic states (139 atoms): 149 s on 16 vCPUs (AMD EPYC).", "optB88-vdW single point in our DFT code, with a search for lower electronic states (139 atoms): 112 s on 16 vCPUs (AMD EPYC).", "HSE06-D3(BJ) single point in our DFT code, with a search for lower electronic states (139 atoms): 3,640 s on 16 vCPUs (Intel Xeon).", "rev-vdW-DF2 single points on 4 structures in our DFT code, with a search for lower electronic states, 2 runs (141 atoms): 388 to 769 s each on 16 vCPUs (AMD EPYC, Intel Xeon).", "optB88-vdW single points on 4 structures in our DFT code, with a search for lower electronic states, 2 runs (141 atoms): 599 to 1,005 s each on 16 vCPUs (AMD EPYC, Intel Xeon).", "HSE06-D3(BJ) single points on 4 structures in our DFT code, with a search for lower electronic states, 2 runs (141 atoms): 6,979 to 11,904 s each on 16 vCPUs (Intel Xeon).", "r²SCAN+rVV10 force constants by finite differences in our DFT code, 6 runs (139 to 141 atoms): 485 to 3,363 s each on 16 vCPUs (AMD EPYC, Intel Xeon).", "r²SCAN+rVV10 force constants by finite differences in our DFT code, 2 runs (2 atoms): 25 to 72 s each on 8 vCPUs (AMD EPYC, Intel Xeon)."]}